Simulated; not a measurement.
{"formula": "Ca2Pd4Sn3Bi", "space_group": "P-4m2", "property": "Bader charges", "method": {"name": "r²SCAN, with Bader's analysis of the density", "program": "our DFT code", "known_error": "In our tests on over 100 crystals, our DFT code's and VASP's mean charges of an element differed by 0.01 e in the median, and by about 0.3 e at most, in perchlorates, where our DFT code's match a calculation with all the electrons."}, "notes": ["Sites are numbered by element in the order of the structure's list, and are given only where an element's atoms differ by 0.05 e or more.", "A Bader charge is not an oxidation state: in a salt it's usually smaller, and in an alloy it also counts how the atoms share the space.", "Our own script averages the atoms' charges, and gives any maximum of the density on a bond between two like atoms of a non-metal or metalloid to those atoms.", "Electrons between the atoms, as in an electride, count as an atom's unless the density has a maximum there.", "The values leave out spin–orbit coupling."], "values": {"mean_charges_e": {"Ca": 1.47, "Pd": -0.86, "Sn": 0.17, "Bi": 0.01}, "charges_of_unlike_sites_e": {"Pd1": -0.81, "Pd2": -0.81, "Pd3": -0.92}, "mean_basin_volumes_Å3": {"Ca": 15.6, "Pd": 24.5, "Sn": 24.6, "Bi": 27.8}}, "structure": {"cell": {"a": 4.609, "c": 10.861}, "sites": [["Ca", "2g", 0, 0.5, 0.2365], ["Pd", "1a", 0, 0, 0], ["Pd", "1b", 0.5, 0.5, 0], ["Pd", "2g", 0, 0.5, 0.6413], ["Sn", "1c", 0.5, 0.5, 0.5], ["Sn", "2g", 0, 0.5, 0.8797], ["Bi", "1d", 0, 0, 0.5]], "relaxed_in": "r²SCAN", "starting_structure": "a calculated one from the Alexandria database"}, "ground_state": {"method": "r²SCAN", "program": "our DFT code", "energy_above_hull_meV_per_atom": 66, "magnetic_order": "none"}, "run_times": {"this_property": ["Our DFT code, r²SCAN single point with Bader charges (10 atoms, 384 k-points): 43 s on 4 vCPUs (AMD EPYC)."]}}